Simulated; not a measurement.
{"material": "HfO2 with Sn on 6.25% of the cation sites, as a (001) film at 0% biaxial strain", "series": ["HfO2 with 2 X on cation sites, in a cell of 32 formula units, as a (001) film at 0% strain: the element X changes", "Fluorite oxides with 2 Sn on cation sites, in a cell of 32 formula units, as a (001) film at 0% strain: the host changes", "HfO2 with 2 Sn on cation sites, in a cell of 32 formula units, as a (001) film: the strain changes"], "method": "Plane-wave PAW DFT in our DFT code, with static nuclei, in a neutral periodic cell of 32 formula units, Hf30Sn2O64. Structures were searched with the learned potential PET-MAD, which also proposed the steps, and relaxed on r²SCAN+rVV10's forces at the k-point (¼, ¼, ¼). Values in r²SCAN, PBEsol and LDA are each relaxed again in that functional, on its own lattice, and HSE06's are single points on the r²SCAN+rVV10 structures. Energies, gaps and charges are taken on four k-points that include Γ, after a search for lower electronic states, which also tries spin in the main method, and in the others if the gap is narrow. A gap is between the last filled and the first empty level there, a defect's included. The smooth cutoff is centred at 570 eV, or 510 eV in HSE06. The film is a bulk cell with no surfaces, whose plane is held at this strain from the same composition's stress-free polar phase (positive is tensile). It can stretch and shear out of that plane. The polar phase's long axis is a, its polar and spacer layers alternate along b, and its polar axis is c. Space groups are those of the pure oxides. Each phase was tested for a plateau by relaxing its atoms further, towards 0.001 eV/Å, and then its cell if they moved, and any fall of over 0.5 meV per formula unit was kept. The cations are in one fixed quasi-random arrangement. Coordinations are Hoppe's effective ones, with their weighted bond lengths. The search for the tetragonal phase leans against forms in which Hf and Zr lose their eighth bond, and of two searches for a sevenfold phase, one that keeps it whole is preferred to one that half collapses. Each rival phase is clamped to the same plane, in the lowest of the orientations that fit it best. The polar phase has the film's named orientation, and is listed again in its own lowest one, which is the fair match for its rivals. Lattices are in the first one's axes. The orientations that are tried follow the pure phase's shape and symmetry, so with dopants or vacancies an untried one can lie lower. The other methods keep the main one's orientations, which needn't be their lowest, as the functionals differ in how far they favour a denser one. A phase that wasn't found may last in an orientation that fits less well. Two cells' levels are lined up by the mean electrostatic potential at their O atoms. There is no vibrational, surface or interface energy.", "known_errors": ["The checks against measurements give mean differences, for r²SCAN+rVV10 unless another method is named. Our marks were set beforehand. A value's is in brackets, and changes between compositions or stresses have to be within 50% of their size, with 80% going the right way.", "The polar phase's lattice constants, against measured ones of HfO2 with Ce, Y or Zr and of ZrO2: 0.6% off on 16 values (mark 1%). This met our marks.", "The HSE06 gap, against a film of Hf0.5Zr0.5O2: 6% too high on 1 value (mark 10%). This met our marks.", "The tetragonal phase's energy over the monoclinic's at 0 K, against the heats of that change in hot HfO2 and ZrO2: 28% too high on 2 values (mark 30%); the change is 98% off. This missed our marks.", "Whether the dopants with which one lab found a high remanent polarisation (Y, La, Sr, Ba, Nd, Sm and Er) favour polar over monoclinic HfO2, at 6.25%, more than those with a low one (Al, Ga, In, Mg, Co and Ni): 42 of 42 pairs go the right way. This met our marks. The order within either group wasn't tested.", "Which way HfO2's phases move with more Y, Sr, Ba, Mg or Ce, against experiment: 5 of 6 go the right way. This met our marks. The wrong one is Mg's.", "Other dopants weren't checked, nor the effects of vacancies or strain.", "VASP's r²SCAN+rVV10 differs by 6% on 23 energies (of 36 meV per formula unit on average).", "In undoped crystals, on 33 energies (of 47 meV per formula unit on average), the differences from the RPA are 6% for r²SCAN+rVV10, 33% for r²SCAN, 13% for PBEsol, 35% for LDA and 50% for HSE06.", "A doped cell's stress-free phases are searched twice, the second time harder. So a lower form may remain.", "Another quasi-random arrangement of the dopants changed 84 energies between phases by 24% on average, and 28 meV per formula unit at most."], "doubts": ["Some of these results are doubtful; see the notes after them."], "energy_over_the_polar_phase_meV_per_formula_unit": {"monoclinic (P2₁/c)": {"r²SCAN+rVV10": -33.2, "r²SCAN": -46.6, "PBEsol": -48.3, "LDA": -38.9, "HSE06": -52.2, "methods_agree_on_the_sign": "yes"}, "antipolar orthorhombic (Pbca)": {"r²SCAN+rVV10": -16.8, "r²SCAN": -11.5, "PBEsol": -13.9, "LDA": -16.8, "HSE06": -8.1, "methods_agree_on_the_sign": "yes"}, "tetragonal (P4₂/nmc)": {"r²SCAN+rVV10": 72.0, "r²SCAN": 67.1, "PBEsol": 66.1, "LDA": 69.2, "HSE06": 60.6, "methods_agree_on_the_sign": "yes"}, "non-polar orthorhombic (Pbcn)": {"r²SCAN+rVV10": 60.7, "r²SCAN": 19.5, "PBEsol": 58.7, "LDA": 113.6, "HSE06": -15.0, "methods_agree_on_the_sign": "no"}, "best-oriented polar": {"r²SCAN+rVV10": 0.0, "r²SCAN": 0.0, "PBEsol": 0.0, "LDA": 0.0, "HSE06": 0.0, "methods_agree_on_the_sign": "too close to tell"}}, "lowest_of_these": {"r²SCAN+rVV10": "monoclinic", "r²SCAN": "monoclinic", "PBEsol": "monoclinic", "LDA": "monoclinic", "HSE06": "monoclinic"}, "changes": {"from": "HfO2 with Sn on 6.25% of the cation sites, stress-free", "the monoclinic (P2₁/c) phase's energy over that of the polar phase in the film's named orientation, in meV per formula unit": {"r²SCAN+rVV10": 6.5, "r²SCAN": 10.6, "PBEsol": 7.2, "LDA": 5.4, "HSE06": 13.2, "methods_agree_on_the_sign": "yes"}, "the antipolar orthorhombic (Pbca) phase's energy over that of the polar phase in the film's named orientation, in meV per formula unit": {"r²SCAN+rVV10": 1.7, "r²SCAN": 2.5, "PBEsol": 1.5, "LDA": 1.0, "HSE06": 3.0, "methods_agree_on_the_sign": "too close to tell"}, "the tetragonal (P4₂/nmc) phase's energy over that of the polar phase in the film's named orientation, in meV per formula unit": {"r²SCAN+rVV10": -1.8, "r²SCAN": -2.3, "PBEsol": -1.5, "LDA": 6.2, "HSE06": -4.0, "methods_agree_on_the_sign": "no", "note": "The other case's record lists a doubt on this."}, "the non-polar orthorhombic (Pbcn) phase's energy over that of the polar phase in the film's named orientation, in meV per formula unit": {"r²SCAN+rVV10": 18.9, "r²SCAN": 21.8, "PBEsol": 17.5, "LDA": 15.0, "HSE06": 13.5, "methods_agree_on_the_sign": "yes"}, "the polar phase's gap, in eV": {"r²SCAN+rVV10": 0.0, "r²SCAN": 0.01, "PBEsol": 0.01, "LDA": 0.01, "HSE06": 0.0, "methods_agree_on_the_sign": "too close to tell"}, "the polar phase's last filled and first empty levels, in eV": {"HSE06": [0.0, 0.0]}}, "phases": {"polar orthorhombic (Pca2₁)": {"search": "PET-MAD relaxed 17 starts, of which 17 kept this phase, and r²SCAN+rVV10 refined 1.", "r²SCAN+rVV10": {"a_b_c_A": [5.235, 5.015, 5.046], "angles_deg": [90.2, 90.0, 90.0], "volume_per_cation_site_A3": 33.12, "by_element": {"Sn": {"coordination": 6.6, "bond_A": 2.116, "bader_charge_e": 2.6}, "Hf": {"coordination": 6.8, "bond_A": 2.132, "bader_charge_e": 2.73}, "O": {"coordination": 3.4, "bond_A": 2.129, "bader_charge_e": -1.36}}, "mean_anion_shifts_from_fluorite_A": {"tetragonal_along_a": 0.354, "polar_along_c": 0.281, "antipolar_along_c": 0.287}, "mean_stress_in_the_plane_GPa": 0.0, "rms_shift_from_the_pure_phase_A": 0.03}, "r²SCAN": {"a_b_c_A": [5.255, 5.027, 5.062], "angles_deg": [90.2, 90.0, 90.0]}, "PBEsol": {"a_b_c_A": [5.234, 5.017, 5.046], "angles_deg": [90.2, 90.0, 90.0]}, "LDA": {"a_b_c_A": [5.186, 4.977, 5.001], "angles_deg": [90.2, 90.0, 90.0]}, "gap_eV": {"r²SCAN+rVV10": 4.47, "r²SCAN": 4.46, "PBEsol": 3.76, "LDA": 3.82, "HSE06": 5.58}}, "monoclinic (P2₁/c)": {"search": "PET-MAD relaxed 20 starts, of which 20 kept this phase, and r²SCAN+rVV10 refined 4.", "r²SCAN+rVV10": {"a_b_c_A": [5.235, 5.015, 5.243], "angles_deg": [98.5, 90.0, 90.0], "volume_per_cation_site_A3": 34.03, "by_element": {"Sn": {"coordination": 6.6, "bond_A": 2.115, "bader_charge_e": 2.61}, "Hf": {"coordination": 6.7, "bond_A": 2.126, "bader_charge_e": 2.72}, "O": {"coordination": 3.4, "bond_A": 2.125, "bader_charge_e": -1.36}}, "mean_stress_in_the_plane_GPa": -0.3}, "r²SCAN": {"a_b_c_A": [5.255, 5.027, 5.275], "angles_deg": [98.7, 90.0, 90.0]}, "PBEsol": {"a_b_c_A": [5.234, 5.017, 5.259], "angles_deg": [98.8, 90.0, 90.0]}, "LDA": {"a_b_c_A": [5.186, 4.977, 5.207], "angles_deg": [98.8, 90.0, 90.0]}, "gap_eV": {"r²SCAN+rVV10": 4.38, "r²SCAN": 4.33, "PBEsol": 3.67, "LDA": 3.73, "HSE06": 5.47}, "last_filled_and_first_empty_levels'_shifts_from_the_polar_phase_eV": {"HSE06": [-0.04, -0.15]}}, "antipolar orthorhombic (Pbca)": {"search": "PET-MAD relaxed 18 starts, of which 18 kept this phase, and r²SCAN+rVV10 refined 2.", "r²SCAN+rVV10": {"a_b_c_A": [5.235, 5.015, 4.995], "volume_per_cation_site_A3": 32.79, "by_element": {"Sn": {"coordination": 6.9, "bond_A": 2.127, "bader_charge_e": 2.61}, "Hf": {"coordination": 6.9, "bond_A": 2.133, "bader_charge_e": 2.73}, "O": {"coordination": 3.5, "bond_A": 2.131, "bader_charge_e": -1.36}}, "mean_stress_in_the_plane_GPa": -0.6}, "r²SCAN": {"a_b_c_A": [5.255, 5.027, 5.006]}, "PBEsol": {"a_b_c_A": [5.234, 5.017, 4.996]}, "LDA": {"a_b_c_A": [5.186, 4.977, 4.955]}, "gap_eV": {"r²SCAN+rVV10": 4.55, "r²SCAN": 4.5, "PBEsol": 3.85, "LDA": 3.92, "HSE06": 5.66}, "last_filled_and_first_empty_levels'_shifts_from_the_polar_phase_eV": {"HSE06": [-0.12, -0.04]}}, "tetragonal (P4₂/nmc)": {"search": "PET-MAD relaxed 17 starts, of which 17 kept this phase, and r²SCAN+rVV10 refined 3.", "r²SCAN+rVV10": {"a_b_c_A": [5.235, 5.015, 5.081], "angles_deg": [91.4, 90.0, 90.0], "volume_per_cation_site_A3": 33.34, "by_element": {"Sn": {"coordination": 5.9, "bond_A": 2.051, "bader_charge_e": 2.61}, "Hf": {"coordination": 6.4, "bond_A": 2.124, "bader_charge_e": 2.74}, "O": {"coordination": 3.2, "bond_A": 2.119, "bader_charge_e": -1.36}}, "mean_stress_in_the_plane_GPa": -1.2, "rms_shift_from_the_pure_phase_A": 0.23, "share_of_Hf_and_Zr_with_eight_bonds_of_those_that_vacancies_allow": 0.4}, "r²SCAN": {"a_b_c_A": [5.255, 5.027, 5.095], "angles_deg": [91.4, 90.0, 90.0]}, "PBEsol": {"a_b_c_A": [5.234, 5.017, 5.081], "angles_deg": [91.4, 90.0, 90.0]}, "LDA": {"a_b_c_A": [5.186, 4.977, 5.035], "angles_deg": [91.4, 90.0, 90.0]}, "gap_eV": {"r²SCAN+rVV10": 4.8, "r²SCAN": 4.81, "PBEsol": 4.1, "LDA": 4.1, "HSE06": 5.94}, "last_filled_and_first_empty_levels'_shifts_from_the_polar_phase_eV": {"HSE06": [-0.08, 0.28]}}, "non-polar orthorhombic (Pbcn)": {"search": "PET-MAD relaxed 17 starts, of which 17 kept this phase, and r²SCAN+rVV10 refined 1.", "r²SCAN+rVV10": {"a_b_c_A": [5.235, 5.015, 5.611], "volume_per_cation_site_A3": 36.83, "by_element": {"Sn": {"coordination": 5.9, "bond_A": 2.077, "bader_charge_e": 2.61}, "Hf": {"coordination": 5.9, "bond_A": 2.092, "bader_charge_e": 2.75}, "O": {"coordination": 2.9, "bond_A": 2.091, "bader_charge_e": -1.37}}, "mean_stress_in_the_plane_GPa": 5.2}, "r²SCAN": {"a_b_c_A": [5.255, 5.027, 5.631]}, "PBEsol": {"a_b_c_A": [5.234, 5.017, 5.614]}, "LDA": {"a_b_c_A": [5.186, 4.977, 5.556]}, "gap_eV": {"r²SCAN+rVV10": 4.79, "r²SCAN": 4.71, "PBEsol": 4.06, "LDA": 4.18, "HSE06": 5.92}, "last_filled_and_first_empty_levels'_shifts_from_the_polar_phase_eV": {"HSE06": [-0.3, 0.04]}}, "best-oriented polar": {"search": "PET-MAD relaxed 18 starts, of which 18 kept this phase, and r²SCAN+rVV10 refined 2.", "r²SCAN+rVV10": {"a_b_c_A": [5.235, 5.015, 5.046], "angles_deg": [90.2, 90.0, 90.0], "volume_per_cation_site_A3": 33.12, "by_element": {"Sn": {"coordination": 6.6, "bond_A": 2.116, "bader_charge_e": 2.6}, "Hf": {"coordination": 6.8, "bond_A": 2.132, "bader_charge_e": 2.73}, "O": {"coordination": 3.4, "bond_A": 2.129, "bader_charge_e": -1.36}}, "mean_stress_in_the_plane_GPa": 0.0}, "r²SCAN": {"a_b_c_A": [5.255, 5.027, 5.062], "angles_deg": [90.2, 90.0, 90.0]}, "PBEsol": {"a_b_c_A": [5.234, 5.017, 5.046], "angles_deg": [90.2, 90.0, 90.0]}, "LDA": {"a_b_c_A": [5.186, 4.977, 5.001], "angles_deg": [90.2, 90.0, 90.0]}, "gap_eV": {"r²SCAN+rVV10": 4.47, "r²SCAN": 4.46, "PBEsol": 3.76, "LDA": 3.82, "HSE06": 5.58}, "last_filled_and_first_empty_levels'_shifts_from_the_polar_phase_eV": {"HSE06": [0.0, 0.0]}}}, "r²SCAN+rVV10_structure_of_the_polar_phase": {"cell_A": [[10.47, 0.0, 0.0], [0.0, 10.031, 0.0], [0.0, -0.038, 10.092]], "fractional_positions": {"Sn": "0.0193 0.0064 0.0047; 0.2312 0.5062 0.2549", "Hf": "0.0165 0.0088 0.4990; 0.9844 0.2408 0.2497; 0.9828 0.2407 0.7501; 0.0171 0.5096 0.9992; 0.0145 0.5082 0.5015; 0.9834 0.7401 0.2506; 0.9840 0.7429 0.7499; 0.2356 0.0088 0.2505; 0.2328 0.0089 0.7502; 0.2658 0.2430 0.9998; 0.2668 0.2401 0.5007; 0.2330 0.5090 0.7487; 0.2671 0.7402 0.0000; 0.2657 0.7414 0.4998; 0.5155 0.0097 0.9995; 0.5165 0.0081 0.4996; 0.4849 0.2425 0.2506; 0.4834 0.2417 0.7498; 0.5162 0.5097 0.9990; 0.5165 0.5082 0.4993; 0.4845 0.7410 0.2486; 0.4833 0.7414 0.7490; 0.7337 0.0084 0.2485; 0.7336 0.0093 0.7497; 0.7660 0.2419 0.9984; 0.7662 0.2407 0.4992; 0.7341 0.5083 0.2492; 0.7337 0.5095 0.7500; 0.7659 0.7429 0.0003; 0.7658 0.7415 0.5000", "O": "0.1334 0.1438 0.1251; 0.1179 0.1457 0.3752; 0.1329 0.1456 0.6257; 0.1146 0.1440 0.8761; 0.0665 0.4104 0.1811; 0.1837 0.4100 0.4350; 0.0648 0.4115 0.6818; 0.1840 0.4109 0.9296; 0.1353 0.6435 0.1260; 0.1169 0.6436 0.3755; 0.1322 0.6461 0.6252; 0.1169 0.6458 0.8752; 0.0666 0.9094 0.1843; 0.1848 0.9112 0.4313; 0.0655 0.9115 0.6800; 0.1839 0.9107 0.9316; 0.3835 0.1079 0.1254; 0.3682 0.1038 0.3754; 0.3829 0.1043 0.6252; 0.3655 0.1063 0.8751; 0.3162 0.3407 0.1824; 0.4343 0.3382 0.4319; 0.3157 0.3391 0.6816; 0.4340 0.3398 0.9311; 0.3862 0.6079 0.1222; 0.3654 0.6034 0.3712; 0.3826 0.6050 0.6227; 0.3669 0.6049 0.8730; 0.3172 0.8406 0.1807; 0.4342 0.8370 0.4316; 0.3150 0.8389 0.6814; 0.4332 0.8404 0.9297; 0.6342 0.1454 0.1246; 0.6174 0.1446 0.3746; 0.6329 0.1451 0.6245; 0.6150 0.1453 0.8747; 0.5667 0.4109 0.1803; 0.6839 0.4100 0.4302; 0.5656 0.4114 0.6808; 0.6846 0.4117 0.9302; 0.6346 0.6451 0.1248; 0.6165 0.6443 0.3745; 0.6329 0.6449 0.6245; 0.6165 0.6462 0.8747; 0.5659 0.9112 0.1801; 0.6842 0.9105 0.4301; 0.5654 0.9106 0.6803; 0.6834 0.9117 0.9312; 0.8849 0.1034 0.1211; 0.8675 0.1044 0.3727; 0.8828 0.1049 0.6230; 0.8635 0.1087 0.8719; 0.8170 0.3375 0.1814; 0.9340 0.3386 0.4310; 0.8157 0.3399 0.6800; 0.9337 0.3410 0.9309; 0.8837 0.6044 0.1249; 0.8664 0.6043 0.3755; 0.8825 0.6056 0.6256; 0.8671 0.6079 0.8751; 0.8161 0.8384 0.1821; 0.9346 0.8381 0.4320; 0.8157 0.8396 0.6810; 0.9335 0.8419 0.9317"}}, "notes_on_the_results": {"doubts": ["The cell that is listed as tetragonal is so only on average. It has distorted with the cell's own period, and only 40% of the Hf and Zr that could have eight bonds keep them. An undistorted tetragonal phase would lie higher."]}, "run_times": ["one phase's search with PET-MAD, and its r²SCAN+rVV10 relaxations in our DFT code, 3 runs (96 atoms): 221 to 1,006 s each on 4 vCPUs (AMD EPYC).", "one phase's search with PET-MAD, and its r²SCAN+rVV10 relaxations in our DFT code, 7 runs (96 atoms): 161 to 696 s each on 8 vCPUs (AMD EPYC).", "tighter r²SCAN+rVV10 relaxations of the phases in our DFT code, 7 runs (96 atoms): 57 to 194 s each on 8 vCPUs (AMD EPYC 9755, Intel Xeon).", "one phase's r²SCAN+rVV10 relaxations in our DFT code as a clamped film, with starts and steps from PET-MAD, 6 runs (96 atoms): 140 to 568 s each on 8 vCPUs (AMD EPYC, AMD EPYC 9755).", "r²SCAN+rVV10 single points in our DFT code, with a search for lower electronic states and Bader charges (96 atoms): 2,325 s on 8 vCPUs (AMD EPYC 9755).", "the phases, bands and saddle relaxed again in r²SCAN, in our DFT code, with steps from PET-MAD (96 atoms): 3,011 s on 8 vCPUs (AMD EPYC 9755).", "tighter r²SCAN relaxations of the phases in our DFT code (96 atoms): 581 s on 8 vCPUs (AMD EPYC 9755).", "r²SCAN single points in our DFT code, with a search for lower electronic states (96 atoms): 1,496 s on 8 vCPUs (AMD EPYC 9755).", "the phases, bands and saddle relaxed again in PBEsol, in our DFT code, with steps from PET-MAD (96 atoms): 1,664 s on 8 vCPUs (AMD EPYC 9755).", "tighter PBEsol relaxations of the phases in our DFT code (96 atoms): 368 s on 8 vCPUs (AMD EPYC 9755).", "PBEsol single points in our DFT code, with a search for lower electronic states (96 atoms): 606 s on 8 vCPUs (AMD EPYC 9755).", "the phases, bands and saddle relaxed again in LDA, in our DFT code, with steps from PET-MAD (96 atoms): 1,652 s on 8 vCPUs (AMD EPYC 9755).", "tighter LDA relaxations of the phases in our DFT code (96 atoms): 293 s on 8 vCPUs (AMD EPYC 9755).", "LDA single points in our DFT code, with a search for lower electronic states (96 atoms): 361 s on 8 vCPUs (AMD EPYC 9755).", "HSE06 single points in our DFT code, with a search for lower electronic states (96 atoms): 84 s on one H100."]}